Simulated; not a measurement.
{"material": "CuAuSn", "structure_type": "space group I4/mmm", "space_group": "I4/mmm (139)", "method": "Plane-wave PAW DFT, on a perfect, fully ordered crystal. r²SCAN, PBEsol and RPBE each relaxed it at 0 K within its space group, and searched its primitive cell for a lower electronic or magnetic state. Each keeps its own lattice. The main method is r²SCAN, whose lattice and moments any further method takes, with no such search. Spin–orbit coupling is left out unless it's named. Each film or square line is a flawless single crystal at 295 K, with the bulk's bands, and with walls that are assumed to scatter every electron diffusely. Grain boundaries, liners, surface states and confinement are left out, so the narrowest widths only show that model's limit. It's solved in the relaxation-time approximation, in which each state takes the transport time of the nearest patch of the Fermi surface in the bulk's full Boltzmann solution for scattering by phonons. A mean is over 192 evenly spread orientations, as for long grains in series.", "lab_check": "This model passed its lab check on elemental metals' films. With diffuse faces the main method differed from 16 measured rises in resistivity of thin single-crystal films, of 6 elemental metals and nearly all from one laboratory, by 39% on average (12 too low), where our limit for passing is 50%, and gave about half of the one magnet's. It differed from 12 less certain values by a factor of 1.5 on average. An earlier study of this model missed a stricter limit on more films. Lines are unchecked. No compound has a firm check.", "conventional_cell_by_method": {"r²SCAN": {"a_A": 4.1184, "c_A": 12.7925}, "PBEsol": {"a_A": 4.081, "c_A": 12.7779}, "RPBE": {"a_A": 4.2151, "c_A": 13.0937}}, "primitive_cell_in_r²SCAN": {"vectors_A": [[-2.0592, 2.0592, 6.3963], [2.0592, -2.0592, 6.3963], [2.0592, 2.0592, -6.3963]], "fractional_sites": [["Cu", 0.5, 0.0, 0.5], ["Cu", 0.0, 0.5, 0.5], ["Au", 0.131, 0.131, 0.0], ["Au", 0.869, 0.869, 0.0], ["Sn", 0.3457, 0.3457, 0.0], ["Sn", 0.6543, 0.6543, 0.0]]}, "largest_difference_from_a_fuller_solution_on_the_Cartesian_axes_at_5_to_20_nm_percent": {"r²SCAN": 1.6, "PBEsol": 1.3, "RPBE": 1.7, "r²SCAN with spin–orbit coupling": 1.9}, "widths_nm": [2, 3, 4, 5, 7, 10, 15, 20, 30, 50], "mean_resistivity_uohm_cm": {"r²SCAN": {"bulk": 11.3, "film": [37.0, 29.3, 25.2, 22.6, 19.5, 17.1, 15.1, 14.1, 13.1, 12.4], "line": [69.4, 50.3, 40.6, 34.7, 28.0, 22.8, 18.8, 16.8, 14.9, 13.4]}, "PBEsol": {"bulk": 10.8, "film": [36.1, 28.5, 24.5, 21.9, 18.9, 16.5, 14.5, 13.5, 12.6, 11.8], "line": [68.4, 49.5, 39.9, 34.1, 27.3, 22.2, 18.3, 16.3, 14.3, 12.8]}, "RPBE": {"bulk": 14.0, "film": [39.6, 31.8, 27.6, 25.0, 21.9, 19.5, 17.6, 16.6, 15.7, 14.9], "line": [70.4, 51.7, 42.3, 36.6, 30.0, 25.0, 21.1, 19.2, 17.3, 15.9]}, "r²SCAN with spin–orbit coupling": {"bulk": 12.8, "film": [39.6, 31.5, 27.2, 24.5, 21.3, 18.7, 16.7, 15.6, 14.6, 13.8], "line": [73.0, 53.2, 43.1, 37.0, 30.0, 24.7, 20.5, 18.5, 16.4, 14.9]}}, "least_and_most_of_the_orientations_tried_in_r²SCAN_uohm_cm": {"film": {"5 nm": [15.2, 33.1], "10 nm": [12.1, 23.6], "20 nm": [10.5, 18.9]}, "line": {"5 nm": [22.8, 46.2], "10 nm": [15.8, 29.6], "20 nm": [12.3, 21.7]}}, "by_top_face_in_r²SCAN_uohm_cm": {"(001), with the current along [100]": {"film": {"5 nm": 15.2, "10 nm": 12.1, "20 nm": 10.5}, "line": {"5 nm": 28.4, "10 nm": 18.5, "20 nm": 13.5}}, "(001), with the current at right angles to [100]": {"film": {"5 nm": 15.2, "10 nm": 12.1, "20 nm": 10.5}, "line": {"5 nm": 28.4, "10 nm": 18.5, "20 nm": 13.5}}, "(100), with the current along [010]": {"film": {"5 nm": 21.6, "10 nm": 15.4, "20 nm": 12.1}, "line": {"5 nm": 28.4, "10 nm": 18.5, "20 nm": 13.5}}, "(100), with the current at right angles to [010]": {"film": {"5 nm": 25.9, "10 nm": 21.2, "20 nm": 18.5}, "line": {"5 nm": 35.7, "10 nm": 26.2, "20 nm": 21.1}}, "(110), with the current along [1-10]": {"film": {"5 nm": 17.3, "10 nm": 13.2, "20 nm": 11.1}, "line": {"5 nm": 22.8, "10 nm": 15.8, "20 nm": 12.4}}, "(110), with the current at right angles to [1-10]": {"film": {"5 nm": 26.3, "10 nm": 21.4, "20 nm": 18.5}, "line": {"5 nm": 35.6, "10 nm": 26.2, "20 nm": 21.1}}, "(101), with the current along [010]": {"film": {"5 nm": 21.4, "10 nm": 15.2, "20 nm": 12.0}, "line": {"5 nm": 28.5, "10 nm": 18.5, "20 nm": 13.6}}, "(101), with the current at right angles to [010]": {"film": {"5 nm": 32.0, "10 nm": 23.3, "20 nm": 18.9}, "line": {"5 nm": 42.7, "10 nm": 28.6, "20 nm": 21.6}}, "(111), with the current along [1-10]": {"film": {"5 nm": 17.2, "10 nm": 13.1, "20 nm": 11.0}, "line": {"5 nm": 22.8, "10 nm": 15.8, "20 nm": 12.4}}, "(111), with the current at right angles to [1-10]": {"film": {"5 nm": 29.8, "10 nm": 22.6, "20 nm": 18.9}, "line": {"5 nm": 40.2, "10 nm": 27.8, "20 nm": 21.5}}}, "mean_resistivity_of_a_10_nm_line": {"range_across_methods_as_percent_of_their_mean": 12.0, "over_copper's_in_the_same_functional": {"r²SCAN": 2.81, "PBEsol": 2.77, "RPBE": 2.88, "r²SCAN with spin–orbit coupling": 3.04}}, "mean_resistivity_of_a_5_nm_line": {"range_across_methods_as_percent_of_their_mean": 8.4, "over_copper's_in_the_same_functional": {"r²SCAN": 2.39, "PBEsol": 2.37, "RPBE": 2.37, "r²SCAN with spin–orbit coupling": 2.55}}, "run_times": ["r²SCAN relaxation of the crystal, with a search for lower electronic states, in the DFT code (6 atoms): 464 s on 32 vCPUs (AMD EPYC 9755).", "PBEsol relaxation of the crystal, with a search for lower electronic states, in the DFT code (6 atoms): 179 s on 32 vCPUs (AMD EPYC).", "RPBE relaxation of the crystal, with a search for lower electronic states, in the DFT code (6 atoms): 208 s on 32 vCPUs (AMD EPYC).", "r²SCAN phonons and phonon-limited resistivity, in the DFT code (6 atoms): 277 s on one H100.", "PBEsol phonons and phonon-limited resistivity, in the DFT code (6 atoms): 120 s on one H100.", "RPBE phonons and phonon-limited resistivity, in the DFT code (6 atoms): 136 s on one H100.", "r²SCAN with spin–orbit coupling phonons and phonon-limited resistivity, in the DFT code (6 atoms): 1,117 s on one H100."]}